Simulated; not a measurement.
{"formula": "Ca2MgPt3Ga4", "space_group": "P-4m2", "property": "relaxed structure and formation energy", "method": {"name": "r²SCAN", "program": "our DFT code", "known_error": "On alloys and other crystals with few anions or none in our tests, it missed measured formation enthalpies by 0.05 eV per atom and volumes by 1.5% on average. Its competing phases and elements may have used any of our builds. Put on one zero, their energies agreed within 0.13 meV per atom in nine of ten, but about one magnetic run in fifty ended in another state."}, "notes": ["A learned potential took the relaxation's first steps, and DFT finished it. No distortion of lower symmetry was looked for, except any that an order of spins or orbitals brings, so the crystal may be unstable against one.", "The values with spin–orbit coupling rest on a further run, with no atom moved. All the others leave it out. In our tests on six compounds, our DFT code and VASP differed by 0.01 eV per atom on average in the coupling's effect on the formation energy.", "The hull is built from a list of measured and predicted phases of these elements, in the same method. Most of those were relaxed by a learned potential and then loosely by DFT, which in a few left the potential's cell as it was.", "In our tests the cohesive energies of 22 transition metals missed by 0.4 eV per atom on average, and a compound carries its elements' errors in proportion.", "The states at the Fermi level are averaged over about 0.1 eV.", "A label such as Pt1 counts that element's sites, in the structure's order.", "The formation energy is relative to fcc Ca, hcp Mg, fcc Pt and α-Ga.", "Our list of phases has no other structure of this formula, so none was compared."], "structure": {"cell": {"a": 4.158, "c": 11.107}, "sites": [["Ca", "2g", 0, 0.5, 0.2601], ["Mg", "1a", 0, 0, 0], ["Pt", "1b", 0.5, 0.5, 0], ["Pt", "2g", 0, 0.5, 0.6312], ["Ga", "1c", 0.5, 0.5, 0.5], ["Ga", "1d", 0, 0, 0.5], ["Ga", "2g", 0, 0.5, 0.8542]], "relaxed_in": "r²SCAN", "before_relaxation": {"source": "a calculated one from the Alexandria database", "space_group": "P-4m2", "cell": {"a": 4.131, "c": 11.498}, "sites": [["Ca", "2g", 0, 0.5, 0.2588], ["Mg", "1a", 0, 0, 0], ["Pt", "1b", 0.5, 0.5, 0], ["Pt", "2g", 0, 0.5, 0.6338], ["Ga", "1c", 0.5, 0.5, 0.5], ["Ga", "1d", 0, 0, 0.5], ["Ga", "2g", 0, 0.5, 0.8532]]}}, "values": {"formation_energy_eV_per_atom": -0.822, "energy_above_hull_meV_per_atom": 54, "cohesive_energy_eV_per_atom": 4.25, "band_gap_eV": 0.0, "states_at_fermi_level_per_eV_per_atom": 0.48, "unenhanced_sommerfeld_coefficient_mJ_per_K2_per_mol_of_atoms": 1.12, "density_g_per_cm3": 8.37, "volume_Å3_per_atom": 19.21, "magnetic_order": "none", "formation_energy_with_spin_orbit_eV_per_atom": -0.807, "band_gap_with_spin_orbit_eV": 0.0, "states_at_fermi_level_with_spin_orbit_per_eV_per_atom": 0.47, "dimensions_of_bonding": 3, "is_polar": false, "nearest_neighbours_Å": {"Pt–Ga": 2.48, "Mg–Ga": 2.64, "Ca–Pt": 3.18}, "neighbours": {"Ca": "6 Pt (4 at 3.18 and 2 at 3.56 Å), 8 Ga (4 at 3.20 and 4 at 3.38 Å) and 2 Mg at 3.56 Å", "Mg": "4 Ga at 2.64 Å, 4 Pt at 2.94 Å and 4 Ca at 3.56 Å [distorted cuboctahedron]", "Pt1": "4 Ga at 2.64 Å, 4 Mg at 2.94 Å and 4 Ca at 3.56 Å [distorted cuboctahedron]", "Pt2": "5 Ga (1 at 2.48 and 4 at 2.54 Å) and 4 Ca at 3.18 Å", "Ga1 and Ga2": "4 Pt at 2.54 Å, 4 Ga at 2.94 Å and 4 Ca at 3.38 Å [distorted cuboctahedron]", "Ga3": "3 Pt (1 at 2.48 and 2 at 2.64 Å), 2 Mg at 2.64 Å and 4 Ca at 3.20 Å"}, "lowest_mixture_of_other_formulas": [{"formula": "Ca2Pt3Ga5", "space_group": "Ibam", "share_of_atoms": 0.5, "formation_energy_eV_per_atom": -0.875, "structure_is_by_analogy": true}, {"formula": "CaPtGa", "space_group": "Pnma", "share_of_atoms": 0.3, "formation_energy_eV_per_atom": -0.989, "structure_is_from": "the Materials Project"}, {"formula": "Mg2PtGa", "space_group": "P6_3/mmc", "share_of_atoms": 0.2, "formation_energy_eV_per_atom": -0.709, "structure_is_from": "OQMD"}], "energy_above_that_mixture_meV_per_atom": 54}, "notes_on_the_results": {"notes": ["No lower state came from starting with parallel or opposed spins."]}, "run_times": {"relaxation_and_ground_state": ["The learned potential PET-MAD, first guess at the structure, which DFT may not use (10 atoms): 10 s on 4 vCPUs (AMD EPYC).", "Our DFT code, r²SCAN single point, 9 runs (10 atoms): from 13 s (196 k-points, light settings) to 38 s (196 k-points, spin-polarised, light settings) on 4 vCPUs (AMD EPYC), summing to 3.3 min.", "Our DFT code, r²SCAN single point, 3 runs (20 atoms, spin-polarised, light settings): from 14 s (98 k-points) to 26 s (108 k-points) on 16 vCPUs (AMD EPYC), summing to 56 s.", "Our DFT code, r²SCAN relaxation (10 atoms, 196 k-points, 5 steps): 28 s on 4 vCPUs (AMD EPYC).", "Our DFT code, r²SCAN single point with band energies (10 atoms, 256 k-points, bands at 115 k-points): 15 s on 16 vCPUs (AMD EPYC).", "Our DFT code, r²SCAN single point with density of states (10 atoms, 147 k-points, 1,176-point k-mesh for the density of states): 13 s on 16 vCPUs (AMD EPYC).", "Our DFT code, r²SCAN+SOC single point with density of states (10 atoms, 147 k-points, 1,176-point k-mesh for the density of states): 42 s on 16 vCPUs (AMD EPYC).", "Together these used 49 vCPU-minutes."]}}